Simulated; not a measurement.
{"material": "amorphous Ga₈₅Si₁₅ oxide", "nominal_atomic_percent": {"Ga": 33.01, "O": 61.17, "Si": 5.83}, "how_its_cells_were_made": "The learned potential PET-MAD-S 1.6 cooled 6 melts of about 103 atoms (starting temperature 2900 to 3100 K) at 64 to 69 K/ps, with its pressure corrected to DFT's, to 45% of their starting temperature, and then to 300 K in a few ps. VASP, in r²SCAN+rVV10 without spin, then relaxed each glass's atoms and volume at 0 K. Springs kept the hot anions from pairing. So fast a quench leaves more disorder than a real glass has, and the composition may really crystallise or unmix.", "cell": "Number 1 of 6. One cell's values scatter about the glass's.", "atoms_in_the_cell": {"Ga": 34, "O": 63, "Si": 6}, "structure": {"method": "A learned potential's quench, last relaxed in r²SCAN+rVV10 by our DFT code.", "cubic_cell_side_angstrom": 10.75, "positions_angstrom": {"Ga": [[10.37, 5.13, 3.27], [8.54, 9.06, 4.58], [4.19, 6.6, 4.57], [9.23, 0.72, 3.01], [5.02, 8.6, 9.5], [0.72, 7.75, 1.38], [7.5, 6.61, 3.61], [1.49, 10.26, 2.97], [10.56, 4.92, 0.28], [5.41, 3.49, 0.15], [1.34, 8.2, 4.89], [7.08, 9.26, 1.68], [5.0, 4.56, 2.96], [3.57, 0.92, 10.06], [5.06, 0.47, 7.67], [10.73, 9.05, 7.74], [2.01, 2.11, 6.37], [0.6, 1.89, 9.56], [1.8, 5.37, 6.23], [6.18, 6.51, 0.74], [1.2, 2.22, 1.56], [3.31, 6.0, 10.67], [6.22, 8.35, 6.17], [7.95, 4.0, 9.95], [9.61, 10.09, 10.39], [7.14, 1.01, 0.48], [4.32, 0.92, 2.18], [9.81, 6.51, 5.94], [3.81, 8.44, 1.8], [2.34, 3.65, 3.7], [4.81, 5.94, 7.75], [8.04, 3.4, 2.27], [4.01, 9.77, 4.76], [3.23, 3.51, 8.62]], "O": [[2.78, 2.17, 2.62], [4.73, 0.57, 3.99], [6.76, 8.33, 4.4], [8.64, 4.07, 8.32], [6.35, 1.64, 5.81], [0.3, 0.79, 2.44], [10.69, 8.18, 6.11], [5.99, 0.07, 1.69], [8.39, 9.83, 2.86], [8.48, 1.7, 1.58], [8.31, 2.11, 3.99], [0.63, 1.66, 5.33], [2.21, 3.72, 5.52], [6.83, 2.49, 10.19], [7.36, 7.37, 1.84], [6.8, 0.23, 8.28], [7.87, 9.29, 6.47], [3.27, 4.95, 7.48], [0.94, 8.48, 3.1], [6.51, 5.13, 10.37], [0.27, 5.57, 4.91], [3.31, 5.22, 3.5], [8.93, 1.44, 6.47], [4.18, 10.17, 9.13], [2.54, 7.51, 0.89], [5.03, 6.98, 6.26], [4.93, 9.77, 6.35], [0.67, 3.27, 0.1], [5.85, 5.84, 3.94], [4.27, 1.94, 8.64], [4.59, 5.84, 1.37], [6.17, 3.57, 1.92], [1.87, 1.06, 10.67], [9.83, 10.46, 4.74], [0.98, 8.01, 8.79], [0.32, 10.74, 7.23], [8.52, 4.92, 3.27], [2.53, 6.95, 5.49], [6.16, 4.76, 7.69], [9.83, 1.01, 9.74], [0.14, 6.05, 1.73], [9.99, 6.16, 9.78], [0.66, 3.63, 2.85], [0.44, 5.79, 7.43], [8.21, 6.24, 6.75], [4.14, 8.25, 3.63], [8.9, 4.18, 0.73], [2.17, 9.94, 4.78], [4.32, 6.91, 9.28], [9.1, 7.29, 4.3], [3.83, 4.19, 10.21], [4.74, 3.17, 4.26], [1.68, 5.63, 9.85], [10.74, 9.18, 0.64], [5.34, 8.37, 0.6], [1.64, 2.58, 8.15], [3.12, 10.19, 1.99], [3.78, 1.46, 6.19], [6.51, 8.4, 8.39], [7.83, 3.82, 5.87], [9.1, 9.28, 8.69], [7.81, 10.03, 0.1], [4.53, 1.81, 0.59]], "Si": [[10.3, 0.68, 5.98], [0.59, 6.44, 8.93], [7.69, 4.76, 7.2], [7.62, 9.6, 8.07], [7.87, 2.26, 5.55], [4.92, 1.83, 5.04]]}}, "density": {"method": "The volume that VASP's r²SCAN+rVV10 gave after the learned potential's quench.", "known_error": "It was 4% from the measured density (root mean square) in 45 oxide glasses and dense films.", "g_per_cm3": 4.74}, "thermal_conductivity": {"method": "Calculated by the harmonic theory of Allen and Feldman, in r²SCAN+rVV10 without spin, by our plane-wave PAW DFT code. That relaxed the cell's atoms again at its volume, to 0.003 eV/Å, and found its force constants by perturbation theory, at 500 eV and Γ. They were interpolated to 4×4×4 wavevectors, with the long-ranged forces of the Born charges. A mode's diffusivity sums its couplings to the others by the heat flux, and we gave that sum's delta function a Gaussian's standard deviation of 1.1 meV, which is four spacings of the lower half of the modes. The modes have Bose–Einstein statistics, and the structure is frozen at every temperature. Anharmonicity, the long free paths of sound waves, any electrons' heat and a film's interfaces are left out.", "known_error": "It usually reads low, and it failed its check on films. For about 55 bulk oxide glasses at room temperature, it gave a median 0.8 of the measured value, and 0.65 to 1.1 for eight in ten. About a quarter of those were measured as diffusivities, which we multiplied by our own heat capacities. For 19 oxide and nitride films the median was 0.8 too, but that range was 0.5 to 1.6, and it predicted the changes between one laboratory's films no better than assuming none. In–Zn and In–Ga–Zn oxides read 0.45 to 0.75, and no oxide of Hf or Zr could be checked. Other temperatures are nearly unchecked, and the cold values can be much lower still, as Si₃N₄'s was at 100 K.", "at_300_k_w_per_m_k": 0.841, "along_x_y_and_z_at_300_k_w_per_m_k": [0.85, 0.859, 0.815], "by_temperature_w_per_m_k": {"100 K": 0.473, "150 K": 0.624, "200 K": 0.723, "250 K": 0.792, "300 K": 0.841, "400 K": 0.903, "500 K": 0.938, "600 K": 0.96}}, "dielectric_response": {"method": "Perturbation theory in r²SCAN+rVV10 by our DFT code, on a shifted 2×2×2 mesh, with the ions' part from the harmonic modes at Γ. One soft mode can dominate that part in a cell.", "known_error": "These weren't themselves checked against measurements. In 356 oxide cells both constants were a median 2% above those of a method in VASP, whose static constant erred by about 25% against measured oxides. That one was 1.6 to 1.8 times too high for five of nine films with much La or Zr, and only 0.4 to 0.6 of the four highest measured constants, those of Nb₂O₅, SrTa₂O₆, LaLuO₃ and a bismuth borate.", "electronic_dielectric_constant": 3.3, "static_dielectric_constant": 9.58, "mean_born_charges_e": {"Ga": 2.93, "O": -1.89, "Si": 3.25}}, "run_times": ["r²SCAN+rVV10 relaxation, perturbation theory with a field and Allen–Feldman sums in our DFT code (103 atoms): 648 s on 16 vCPUs (AMD EPYC)."]}